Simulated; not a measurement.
{"formula": "Mn2Pd3Pt7", "space_group": "Fmmm", "property": "orbital make-up of the electronic states", "method": {"name": "r²SCAN, with Löwdin's projections of the states", "program": "our DFT code", "known_error": "In our tests on 61 crystals, our DFT code and VASP agreed within 0.05 eV on a centre and 1 point on a share nine times in ten, but another choice of orbitals often changes a share by 10 to 60% of itself, and typically moves a centre by 0.1 eV, or by 0.3 for an early metal's d and 0.7 for a metal's p."}, "notes": ["Our DFT code projects the states on free atoms' orbitals, made orthogonal by Löwdin's method, and our own script averages over energy, so counts and shares are approximate.", "A shell's centre is the mean energy of the middle 80% of its filled states, over all its element's atoms, and its marks are the means around their 10% and 90% points. Its count includes its share of the bonds, so a formally empty shell has one too.", "Energies are from the Fermi level, and states are counted down to −12 eV. A shell may have gaps between its marks, so its centre is a mean and needn't be a level. Weight in a distant band can pull a mark far out, and the centre too.", "Densities of states are of both spins, and are converged to about 5%, except beside narrow peaks and in dips. Those at the Fermi level are averaged over about 0.1 eV, so beside a steep edge they take in its tail.", "The rest of the states lies in shells that aren't named, such as most elements' outer s, or in no orbital, as between the atoms. Most metals' empty p shells aren't projected on, so their neighbours' counts and shares take in part of that weight.", "These states are calculated without spin–orbit coupling, which would split Pt 5d.", "The remaining notes are on the crystal's structure and ground state.", "r²SCAN can give a metal moments that are too large, or that the real one lacks, and can choose the wrong order."], "structure": {"cell": {"a": 5.519, "b": 7.861, "c": 16.621}, "sites": [["Mn", "8i", 0, 0, 0.1677], ["Pd", "4a", 0, 0, 0], ["Pd", "8i", 0, 0, 0.3334], ["Pt", "4b", 0, 0, 0.5], ["Pt", "8f", 0.25, 0.25, 0.25], ["Pt", "16j", 0.25, 0.25, 0.0845]], "relaxed_in": "r²SCAN", "starting_structure": "a calculated one from the Alexandria database"}, "values": {"filled_shells": {"Mn 3d": {"electrons_per_atom": 5.4, "centre_eV": -3.01, "lower_mark_eV": -5.1, "upper_mark_eV": -1.1}, "Pd 4d": {"electrons_per_atom": 9.3, "centre_eV": -2.92, "lower_mark_eV": -5.4, "upper_mark_eV": -0.7}, "Pt 5d": {"electrons_per_atom": 9.0, "centre_eV": -3.23, "lower_mark_eV": -5.6, "upper_mark_eV": -0.7}}, "states_at_the_fermi_level_per_eV_per_atom": 1.06, "mean_states_per_eV_per_atom_in_ranges_from_the_fermi_level": {"−1.5 to 0 eV": 1.25, "−0.3 to 0 eV": 1.21, "0 to 0.3 eV": 0.79, "0 to 1.5 eV": 0.44}, "shares_at_the_fermi_level_percent": {"Pt 5d": 61, "Pd 4d": 25, "Mn 3d": 4, "the rest": 9}, "states_at_the_fermi_level_per_eV_per_atom_of_its_element": {"Mn 3d": 0.28, "Pd 4d": 1.08, "Pt 5d": 1.11}}, "ground_state": {"method": "r²SCAN", "program": "our DFT code", "energy_above_hull_meV_per_atom": 36, "magnetic_order": "antiferromagnetic"}, "notes_on_the_results": {"notes": ["Within 1.5 eV of the Fermi level the density of states, per eV and atom and averaged over about 0.1 eV, is highest (1.41) at the lower end of that range. Within 1.5 eV of the Fermi level it is lowest (0.22) at +1.30 eV."]}, "run_times": {"this_property": ["Our DFT code, r²SCAN single point with density of states (24 atoms, 245 k-points, 1,521-point k-mesh for the density of states, spin-polarised): 3.4 min on 16 vCPUs (AMD EPYC)."]}}